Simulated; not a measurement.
{"material": "amorphous TbYO₃ on GaN", "family": "amorphous insulators on GaN and silicon carbide", "design": {"channel": "GaN", "host": "Tb", "guest": "Y", "share": 0.5, "nitrogen": 0}, "what": "one periodic stack of amorphous TbYO₃ and GaN(0001), with two interfaces", "formula": "Ga120Tb20Y20H18N120O69", "method": "Quenched from the melt with the learned potential PET-MAD, and partly relaxed in r²SCAN (our DFT code) with the channel's inner planes held. The barriers use this stack's line-up, HSE06 edges for the channel, and dielectric-dependent PBE0 edges for the vibrating glass. The channel is two mirrored halves, whose backs are capped with hydrogen and face each other across a gap.", "check_against_measurements": {"summary": "Barriers for holes were compared with 18 photoemission values from three groups, mostly of simple oxides on GaN. A change of insulator within one group's values was 0.63 eV off, against 1.03 eV for predicting no change, but among the metal oxides alone it was hardly better than predicting no change. Barriers for electrons failed the same check (1.6 eV off, no better than no change), and oxynitrides, the interface's own dipole and the other properties are unchecked.", "properties": {"barrier for holes": {"bar": "missed, with an error in a change of 0.63 eV, where 0.5 was allowed and predicting no change gives 1.03", "least_change_taken_as_resolved": "0.65 eV"}}, "failed": {"barrier for electrons": "an error in a change of 1.63 eV, against a bar of 0.50 and 1.60 for predicting no change"}}, "known_limit": "Against 12 measured cases on GaN and SiC, ten of this method's conduction edges were within about 0.8 eV, as often high as low. MgO's was about 3 eV too low, and that of an oxide of Al and Ti 1.5 eV too high. So a change in the barrier for electrons between insulators was no better than predicting none. Where our DFT code holds a lanthanide's 4f shell in the core, it uses pslibrary's PAW files with an added f projector. That projector was set by agreement with VASP, so a repeat in VASP isn't wholly independent.", "caveats": ["The learned potential treated Tb as Y. DFT has Tb with its 4f shell in the core, so the edges leave out any 4f levels.", "By our own rule, a cell is partly crystallised if its cations' strongest Bragg peak is over half a perfect crystal's. Glassy ones have 0.15 to 0.4 of it, and some lie between.", "The hybrid's gaps of these glasses can miss those of real films by about 2 eV either way. Silica's is 9.9 eV against a measured 8.9 (Afanas'ev and Stesmans, 2000), and MgO's barriers on GaN are 2.3 eV for holes and 0.1 for electrons, against a measured 1.2 and 2.8 (Supardan and colleagues, 2019)."], "quench_ps": 13.8, "partly_crystallised": false, "strongest_bragg_peak_of_the_cations": 0.373, "barriers_ev": {"electrons": 1.793, "holes": 0.68}, "r2scan_gap_at_one_k_point_ev": 2.395, "largest_force_left_ev_angstrom": 0.113, "structure_from_learned_potential": {"lattice_angstrom": [[9.567, 5.524, 0.0], [-9.567, 5.524, 0.0], [0.0, 0.0, 48.378]], "sites_fractional": [["Ga", 0.9972, 0.5075, 0.5782], ["Ga", 0.1674, 0.8368, 0.5729], ["Ga", 0.0052, 0.0075, 0.583], ["Ga", 0.1694, 0.333, 0.5778], ["Ga", 0.3283, 0.6656, 0.5807], ["Ga", 0.3328, 0.1691, 0.5811], ["Ga", 0.5007, 0.5004, 0.572], ["Ga", 0.6588, 0.8314, 0.5827], ["Ga", 0.5055, 0.0049, 0.5829], ["Ga", 0.6699, 0.3392, 0.5806], ["Ga", 0.8343, 0.673, 0.5825], ["Ga", 0.8409, 0.1768, 0.583], ["N", 0.1673, 0.6705, 0.5653], ["N", 0.3378, 0.0036, 0.5675], ["N", 0.1681, 0.1655, 0.5657], ["N", 0.3353, 0.5035, 0.5653], ["N", 0.4954, 0.8344, 0.5677], ["N", 0.4998, 0.3328, 0.566], ["N", 0.6674, 0.671, 0.5672], ["N", 0.8321, 0.0007, 0.5697], ["N", 0.6712, 0.1715, 0.5678], ["N", 0.8306, 0.5074, 0.566], ["N", 0.0001, 0.8383, 0.5671], ["N", 0.0029, 0.34, 0.5666], ["Ga", 0.1669, 0.6657, 0.5252], ["Ga", 0.3364, 0.0023, 0.5262], ["Ga", 0.1665, 0.1655, 0.5262], ["Ga", 0.3319, 0.5004, 0.5251], ["Ga", 0.4997, 0.8339, 0.5273], ["Ga", 0.5001, 0.3313, 0.5255], ["Ga", 0.6692, 0.6698, 0.526], ["Ga", 0.8333, 0.0007, 0.5282], ["Ga", 0.668, 0.1671, 0.5274], ["Ga", 0.8324, 0.501, 0.5263], ["Ga", 0.9981, 0.8341, 0.5262], ["Ga", 0.9991, 0.3331, 0.5265], ["N", 0.0, 0.5, 0.5131], ["N", 0.1667, 0.8333, 0.5131], ["N", 0.0, 0.0, 0.5131], ["N", 0.1667, 0.3333, 0.5131], ["N", 0.3333, 0.6667, 0.5131], ["N", 0.3333, 0.1667, 0.5131], ["N", 0.5, 0.5, 0.5131], ["N", 0.6667, 0.8333, 0.5131], ["N", 0.5, 0.0, 0.5131], ["N", 0.6667, 0.3333, 0.5131], ["N", 0.8333, 0.6667, 0.5131], ["N", 0.8333, 0.1667, 0.5131], ["Ga", 0.0, 0.5, 0.4726], ["Ga", 0.1667, 0.8333, 0.4726], ["Ga", 0.0, 0.0, 0.4726], ["Ga", 0.1667, 0.3333, 0.4726], ["Ga", 0.3333, 0.6667, 0.4726], ["Ga", 0.3333, 0.1667, 0.4726], ["Ga", 0.5, 0.5, 0.4726], ["Ga", 0.6667, 0.8333, 0.4726], ["Ga", 0.5, 0.0, 0.4726], ["Ga", 0.6667, 0.3333, 0.4726], ["Ga", 0.8333, 0.6667, 0.4726], ["Ga", 0.8333, 0.1667, 0.4726], ["N", 0.1667, 0.6667, 0.4594], ["N", 0.3333, 1.0, 0.4594], ["N", 0.1667, 0.1667, 0.4594], ["N", 0.3333, 0.5, 0.4594], ["N", 0.5, 0.8333, 0.4594], ["N", 0.5, 0.3333, 0.4594], ["N", 0.6667, 0.6667, 0.4594], ["N", 0.8333, 1.0, 0.4594], ["N", 0.6667, 0.1667, 0.4594], ["N", 0.8333, 0.5, 0.4594], ["N", 0.0, 0.8333, 0.4594], ["N", 1.0, 0.3333, 0.4594], ["Ga", 0.1667, 0.6667, 0.4189], ["Ga", 0.3333, 1.0, 0.4189], ["Ga", 0.1667, 0.1667, 0.4189], ["Ga", 0.3333, 0.5, 0.4189], ["Ga", 0.5, 0.8333, 0.4189], ["Ga", 0.5, 0.3333, 0.4189], ["Ga", 0.6667, 0.6667, 0.4189], ["Ga", 0.8333, 1.0, 0.4189], ["Ga", 0.6667, 0.1667, 0.4189], ["Ga", 0.8333, 0.5, 0.4189], ["Ga", 0.0, 0.8333, 0.4189], ["Ga", 1.0, 0.3333, 0.4189], ["N", 0.0, 0.5, 0.4057], ["N", 0.1667, 0.8333, 0.4057], ["N", 0.0, 0.0, 0.4057], ["N", 0.1667, 0.3333, 0.4057], ["N", 0.3333, 0.6667, 0.4057], ["N", 0.3333, 0.1667, 0.4057], ["N", 0.5, 0.5, 0.4057], ["N", 0.6667, 0.8333, 0.4057], ["N", 0.5, 0.0, 0.4057], ["N", 0.6667, 0.3333, 0.4057], ["N", 0.8333, 0.6667, 0.4057], ["N", 0.8333, 0.1667, 0.4057], ["Ga", 0.0, 0.5, 0.3652], ["Ga", 0.1667, 0.8333, 0.3652], ["Ga", 0.0, 0.0, 0.3652], ["Ga", 0.1667, 0.3333, 0.3652], ["Ga", 0.3333, 0.6667, 0.3652], ["Ga", 0.3333, 0.1667, 0.3652], ["Ga", 0.5, 0.5, 0.3652], ["Ga", 0.6667, 0.8333, 0.3652], ["Ga", 0.5, 0.0, 0.3652], ["Ga", 0.6667, 0.3333, 0.3652], ["Ga", 0.8333, 0.6667, 0.3652], ["Ga", 0.8333, 0.1667, 0.3652], ["N", 0.1667, 0.6667, 0.352], ["N", 0.3333, 1.0, 0.352], ["N", 0.1667, 0.1667, 0.352], ["N", 0.3333, 0.5, 0.352], ["N", 0.5, 0.8333, 0.352], ["N", 0.5, 0.3333, 0.352], ["N", 0.6667, 0.6667, 0.352], ["N", 0.8333, 1.0, 0.352], ["N", 0.6667, 0.1667, 0.352], ["N", 0.8333, 0.5, 0.352], ["N", 0.0, 0.8333, 0.352], ["N", 1.0, 0.3333, 0.352], ["H", 0.3333, 1.0, 0.3309], ["H", 0.1667, 0.1667, 0.3309], ["H", 0.3333, 0.5, 0.3309], ["H", 0.5, 0.8333, 0.3309], ["H", 0.6667, 0.6667, 0.3309], ["H", 0.6667, 0.1667, 0.3309], ["H", 0.8333, 0.5, 0.3309], ["H", 0.0, 0.8333, 0.3309], ["H", 1.0, 0.3333, 0.3309], ["Ga", 0.0069, 0.5042, 0.9955], ["Ga", 0.1669, 0.8362, 0.0], ["Ga", 0.9997, 0.0012, 0.0008], ["Ga", 0.1667, 0.3296, 0.0063], ["Ga", 0.3372, 0.6618, 0.0006], ["Ga", 0.3378, 0.1728, 0.001], ["Ga", 0.5043, 0.4961, 0.0006], ["Ga", 0.6715, 0.829, 0.999], ["Ga", 0.4885, 0.9841, 0.9998], ["Ga", 0.6661, 0.322, 0.9973], ["Ga", 0.8316, 0.6626, 0.0065], ["Ga", 0.8281, 0.157, 0.9952], ["N", 0.1689, 0.6672, 0.0123], ["N", 0.3317, 0.0016, 0.0138], ["N", 0.1669, 0.1644, 0.0151], ["N", 0.3355, 0.494, 0.0143], ["N", 0.5037, 0.8262, 0.0137], ["N", 0.5089, 0.3327, 0.0139], ["N", 0.6673, 0.6642, 0.015], ["N", 0.8327, 0.9998, 0.013], ["N", 0.6634, 0.1559, 0.0116], ["N", 0.8351, 0.4944, 0.011], ["N", 0.998, 0.832, 0.0137], ["N", 0.9965, 0.3305, 0.01], ["Ga", 0.1668, 0.6666, 0.0529], ["Ga", 0.3337, 0.0004, 0.0537], ["Ga", 0.1671, 0.1654, 0.055], ["Ga", 0.335, 0.5006, 0.0546], ["Ga", 0.5011, 0.8329, 0.0536], ["Ga", 0.5018, 0.3333, 0.0536], ["Ga", 0.6657, 0.6671, 0.0548], ["Ga", 0.8326, 0.0005, 0.0531], ["Ga", 0.6662, 0.1647, 0.0524], ["Ga", 0.8331, 0.4969, 0.0533], ["Ga", 0.0013, 0.8346, 0.0544], ["Ga", 0.997, 0.3324, 0.0529], ["N", 0.0, 0.5, 0.0669], ["N", 0.1667, 0.8333, 0.0669], ["N", 0.0, 0.0, 0.0669], ["N", 0.1667, 0.3333, 0.0669], ["N", 0.3333, 0.6667, 0.0669], ["N", 0.3333, 0.1667, 0.0669], ["N", 0.5, 0.5, 0.0669], ["N", 0.6667, 0.8333, 0.0669], ["N", 0.5, 0.0, 0.0669], ["N", 0.6667, 0.3333, 0.0669], ["N", 0.8333, 0.6667, 0.0669], ["N", 0.8333, 0.1667, 0.0669], ["Ga", 0.0, 0.5, 0.1074], ["Ga", 0.1667, 0.8333, 0.1074], ["Ga", 0.0, 0.0, 0.1074], ["Ga", 0.1667, 0.3333, 0.1074], ["Ga", 0.3333, 0.6667, 0.1074], ["Ga", 0.3333, 0.1667, 0.1074], ["Ga", 0.5, 0.5, 0.1074], ["Ga", 0.6667, 0.8333, 0.1074], ["Ga", 0.5, 0.0, 0.1074], ["Ga", 0.6667, 0.3333, 0.1074], ["Ga", 0.8333, 0.6667, 0.1074], ["Ga", 0.8333, 0.1667, 0.1074], ["N", 0.1667, 0.6667, 0.1206], ["N", 0.3333, 1.0, 0.1206], ["N", 0.1667, 0.1667, 0.1206], ["N", 0.3333, 0.5, 0.1206], ["N", 0.5, 0.8333, 0.1206], ["N", 0.5, 0.3333, 0.1206], ["N", 0.6667, 0.6667, 0.1206], ["N", 0.8333, 1.0, 0.1206], ["N", 0.6667, 0.1667, 0.1206], ["N", 0.8333, 0.5, 0.1206], ["N", 0.0, 0.8333, 0.1206], ["N", 1.0, 0.3333, 0.1206], ["Ga", 0.1667, 0.6667, 0.1611], ["Ga", 0.3333, 1.0, 0.1611], ["Ga", 0.1667, 0.1667, 0.1611], ["Ga", 0.3333, 0.5, 0.1611], ["Ga", 0.5, 0.8333, 0.1611], ["Ga", 0.5, 0.3333, 0.1611], ["Ga", 0.6667, 0.6667, 0.1611], ["Ga", 0.8333, 1.0, 0.1611], ["Ga", 0.6667, 0.1667, 0.1611], ["Ga", 0.8333, 0.5, 0.1611], ["Ga", 0.0, 0.8333, 0.1611], ["Ga", 1.0, 0.3333, 0.1611], ["N", 0.0, 0.5, 0.1743], ["N", 0.1667, 0.8333, 0.1743], ["N", 0.0, 0.0, 0.1743], ["N", 0.1667, 0.3333, 0.1743], ["N", 0.3333, 0.6667, 0.1743], ["N", 0.3333, 0.1667, 0.1743], ["N", 0.5, 0.5, 0.1743], ["N", 0.6667, 0.8333, 0.1743], ["N", 0.5, 0.0, 0.1743], ["N", 0.6667, 0.3333, 0.1743], ["N", 0.8333, 0.6667, 0.1743], ["N", 0.8333, 0.1667, 0.1743], ["Ga", 0.0, 0.5, 0.2147], ["Ga", 0.1667, 0.8333, 0.2147], ["Ga", 0.0, 0.0, 0.2147], ["Ga", 0.1667, 0.3333, 0.2147], ["Ga", 0.3333, 0.6667, 0.2147], ["Ga", 0.3333, 0.1667, 0.2147], ["Ga", 0.5, 0.5, 0.2147], ["Ga", 0.6667, 0.8333, 0.2147], ["Ga", 0.5, 0.0, 0.2147], ["Ga", 0.6667, 0.3333, 0.2147], ["Ga", 0.8333, 0.6667, 0.2147], ["Ga", 0.8333, 0.1667, 0.2147], ["N", 0.1667, 0.6667, 0.228], ["N", 0.3333, 1.0, 0.228], ["N", 0.1667, 0.1667, 0.228], ["N", 0.3333, 0.5, 0.228], ["N", 0.5, 0.8333, 0.228], ["N", 0.5, 0.3333, 0.228], ["N", 0.6667, 0.6667, 0.228], ["N", 0.8333, 1.0, 0.228], ["N", 0.6667, 0.1667, 0.228], ["N", 0.8333, 0.5, 0.228], ["N", 0.0, 0.8333, 0.228], ["N", 1.0, 0.3333, 0.228], ["H", 0.3333, 1.0, 0.2491], ["H", 0.1667, 0.1667, 0.2491], ["H", 0.3333, 0.5, 0.2491], ["H", 0.5, 0.8333, 0.2491], ["H", 0.6667, 0.6667, 0.2491], ["H", 0.6667, 0.1667, 0.2491], ["H", 0.8333, 0.5, 0.2491], ["H", 0.0, 0.8333, 0.2491], ["H", 1.0, 0.3333, 0.2491], ["O", 0.5058, 0.6014, 0.7776], ["O", 0.4116, 0.1184, 0.9193], ["Y", 0.7908, 0.3, 0.6968], ["Tb", 0.9641, 0.9899, 0.7746], ["Y", 0.8417, 0.5317, 0.6439], ["Y", 0.5621, 0.8168, 0.7669], ["O", 0.5232, 0.5928, 0.6827], ["O", 0.769, 0.9023, 0.6718], ["Tb", 0.5231, 0.3594, 0.9366], ["Tb", 0.9935, 0.6855, 0.8177], ["Y", 0.0806, 0.421, 0.6366], ["O", 0.3849, 0.233, 0.6743], ["O", 0.3314, 0.6289, 0.9638], ["O", 0.7476, 0.0049, 0.8582], ["O", 0.1803, 0.324, 0.6145], ["O", 0.4977, 0.2016, 0.722], ["O", 0.6328, 0.8993, 0.9154], ["O", 0.0386, 0.0225, 0.62], ["O", 0.3521, 0.6915, 0.9074], ["Y", 0.0191, 0.4729, 0.7594], ["Tb", 0.534, 0.8169, 0.8752], ["O", 0.5513, 0.3771, 0.8649], ["O", 0.361, 0.3596, 0.8185], ["Tb", 0.6882, 0.767, 0.7075], ["Tb", 0.465, 0.9407, 0.7093], ["Tb", 0.5244, 0.1991, 0.6453], ["O", 0.9915, 0.5298, 0.6152], ["O", 0.5384, 0.518, 0.9641], ["O", 0.8638, 0.7945, 0.7991], ["O", 0.8084, 0.1356, 0.9563], ["O", 0.4066, 0.93, 0.8656], ["O", 0.1834, 0.1217, 0.7639], ["Tb", 0.4117, 0.9598, 0.821], ["Y", 0.5929, 0.065, 0.9365], ["Tb", 0.858, 0.3951, 0.9261], ["O", 0.6149, 0.8102, 0.6199], ["O", 0.0032, 0.0703, 0.8158], ["O", 0.7115, 0.5954, 0.7236], ["Y", 0.7035, 0.0145, 0.6425], ["Tb", 0.1387, 0.9105, 0.876], ["O", 0.4362, 0.9249, 0.9639], ["O", 0.3394, 0.5645, 0.8572], ["O", 0.1518, 0.849, 0.9627], ["O", 0.5301, 0.0272, 0.6205], ["O", 0.2447, 0.441, 0.6661], ["Y", 0.257, 0.1116, 0.7124], ["Y", 0.7472, 0.5808, 0.874], ["O", 0.343, 0.74, 0.6782], ["O", 0.1931, 0.4444, 0.7769], ["Y", 0.9379, 0.8789, 0.6534], ["O", 0.9406, 0.7779, 0.8573], ["O", 0.6558, 0.7116, 0.8634], ["O", 0.1365, 0.5656, 0.7231], ["Y", 0.5901, 0.2076, 0.7597], ["Y", 0.3182, 0.5763, 0.8129], ["O", 0.7708, 0.865, 0.7506], ["Tb", 0.3646, 0.3871, 0.8689], ["O", 0.8387, 0.701, 0.6195], ["O", 0.0207, 0.5246, 0.9576], ["O", 0.4958, 0.7582, 0.7239], ["Y", 0.5413, 0.4149, 0.7008], ["Y", 0.4972, 0.6582, 0.9365], ["Y", 0.4329, 0.6589, 0.6477], ["O", 0.4616, 0.8033, 0.808], ["Tb", 0.8347, 0.8826, 0.8399], ["O", 0.9796, 0.3978, 0.8872], ["O", 0.9403, 0.6034, 0.775], ["O", 0.444, 0.4666, 0.9098], ["Y", 0.4875, 0.1538, 0.8774], ["Y", 0.8503, 0.9726, 0.9341], ["O", 0.7952, 0.5089, 0.8341], ["O", 0.1886, 0.9073, 0.8256], ["O", 0.6827, 0.3815, 0.6742], ["O", 0.8147, 0.3094, 0.7422], ["Tb", 0.315, 0.5418, 0.7071], ["O", 0.743, 0.4912, 0.9144], ["O", 0.3365, 0.2165, 0.9649], ["O", 0.0362, 0.9821, 0.9077], ["O", 0.5938, 0.402, 0.7757], ["O", 0.6682, 0.3618, 0.6176], ["O", 0.6322, 0.0948, 0.6781], ["O", 0.432, 0.1428, 0.7983], ["Tb", 0.5834, 0.3508, 0.8206], ["O", 0.866, 0.1971, 0.6212], ["O", 0.2564, 0.912, 0.7093], ["O", 0.6922, 0.2014, 0.8989], ["O", 0.9615, 0.715, 0.6721], ["Tb", 0.1294, 0.701, 0.6912], ["O", 0.3528, 0.1758, 0.6182], ["Y", 0.215, 0.2085, 0.6466], ["Tb", 0.1693, 0.5944, 0.875], ["Tb", 0.2238, 0.7214, 0.9406], ["O", 0.0171, 0.0318, 0.964], ["O", 0.1294, 0.7396, 0.9001], ["Tb", 0.7398, 0.6201, 0.7674], ["O", 0.5371, 0.9925, 0.7531], ["O", 0.6984, 0.8145, 0.9621], ["O", 0.2815, 0.6165, 0.6166], ["O", 0.9644, 0.4491, 0.672], ["O", 0.2811, 0.1442, 0.8622], ["O", 0.0974, 0.055, 0.6801], ["O", 0.6666, 0.2934, 0.9592], ["Tb", 0.1928, 0.0354, 0.9409], ["Tb", 0.3551, 0.3765, 0.7694], ["O", 0.345, 0.3696, 0.7243], ["Y", 0.8065, 0.2192, 0.8615], ["Y", 0.2277, 0.122, 0.8161], ["O", 0.6196, 0.1821, 0.8384], ["O", 0.1425, 0.6101, 0.8292]]}, "structure_after_r2scan": {"lattice_angstrom": [[9.567, 5.524, 0.0], [-9.567, 5.524, 0.0], [0.0, 0.0, 48.378]], "sites_fractional": [["Ga", 0.9966, 0.5072, 0.5784], ["Ga", 0.167, 0.8363, 0.5733], ["Ga", 0.0045, 0.0065, 0.5828], ["Ga", 0.1688, 0.3324, 0.5782], ["Ga", 0.3279, 0.6653, 0.5808], ["Ga", 0.3322, 0.1686, 0.5812], ["Ga", 0.5004, 0.5005, 0.5725], ["Ga", 0.6581, 0.8309, 0.5826], ["Ga", 0.5047, 0.0042, 0.5827], ["Ga", 0.669, 0.3385, 0.5806], ["Ga", 0.8336, 0.6722, 0.5824], ["Ga", 0.8401, 0.1762, 0.5829], ["N", 0.1667, 0.67, 0.5654], ["N", 0.3372, 0.0033, 0.5675], ["N", 0.1677, 0.1654, 0.5658], ["N", 0.3346, 0.5029, 0.5655], ["N", 0.4949, 0.8339, 0.5676], ["N", 0.4992, 0.3328, 0.5661], ["N", 0.667, 0.6708, 0.5672], ["N", 0.8316, 0.0005, 0.5695], ["N", 0.6707, 0.1712, 0.5677], ["N", 0.8302, 0.5067, 0.566], ["N", 0.9997, 0.8376, 0.5671], ["N", 0.0025, 0.3397, 0.5667], ["Ga", 0.1668, 0.6658, 0.5254], ["Ga", 0.3363, 0.0021, 0.5264], ["Ga", 0.1665, 0.1656, 0.5264], ["Ga", 0.332, 0.5004, 0.5254], ["Ga", 0.4995, 0.8339, 0.5274], ["Ga", 0.5001, 0.3314, 0.5258], ["Ga", 0.669, 0.6697, 0.5262], ["Ga", 0.8332, 0.0006, 0.5282], ["Ga", 0.668, 0.1672, 0.5275], ["Ga", 0.8323, 0.5009, 0.5265], ["Ga", 0.9981, 0.8342, 0.5264], ["Ga", 0.9991, 0.3331, 0.5267], ["N", 0.0, 0.5, 0.5131], ["N", 0.1667, 0.8333, 0.5131], ["N", 0.0, 0.0, 0.5131], ["N", 0.1667, 0.3333, 0.5131], ["N", 0.3333, 0.6667, 0.5131], ["N", 0.3333, 0.1667, 0.5131], ["N", 0.5, 0.5, 0.5131], ["N", 0.6667, 0.8333, 0.5131], ["N", 0.5, 0.0, 0.5131], ["N", 0.6667, 0.3333, 0.5131], ["N", 0.8333, 0.6667, 0.5131], ["N", 0.8333, 0.1667, 0.5131], ["Ga", 0.0, 0.5, 0.4726], ["Ga", 0.1667, 0.8333, 0.4726], ["Ga", 0.0, 0.0, 0.4726], ["Ga", 0.1667, 0.3333, 0.4726], ["Ga", 0.3333, 0.6667, 0.4726], ["Ga", 0.3333, 0.1667, 0.4726], ["Ga", 0.5, 0.5, 0.4726], ["Ga", 0.6667, 0.8333, 0.4726], ["Ga", 0.5, 0.0, 0.4726], ["Ga", 0.6667, 0.3333, 0.4726], ["Ga", 0.8333, 0.6667, 0.4726], ["Ga", 0.8333, 0.1667, 0.4726], ["N", 0.1667, 0.6667, 0.4594], ["N", 0.3333, 1.0, 0.4594], ["N", 0.1667, 0.1667, 0.4594], ["N", 0.3333, 0.5, 0.4594], ["N", 0.5, 0.8333, 0.4594], ["N", 0.5, 0.3333, 0.4594], ["N", 0.6667, 0.6667, 0.4594], ["N", 0.8333, 1.0, 0.4594], ["N", 0.6667, 0.1667, 0.4594], ["N", 0.8333, 0.5, 0.4594], ["N", 0.0, 0.8333, 0.4594], ["N", 1.0, 0.3333, 0.4594], ["Ga", 0.1667, 0.6667, 0.4189], ["Ga", 0.3333, 1.0, 0.4189], ["Ga", 0.1667, 0.1667, 0.4189], ["Ga", 0.3333, 0.5, 0.4189], ["Ga", 0.5, 0.8333, 0.4189], ["Ga", 0.5, 0.3333, 0.4189], ["Ga", 0.6667, 0.6667, 0.4189], ["Ga", 0.8333, 1.0, 0.4189], ["Ga", 0.6667, 0.1667, 0.4189], ["Ga", 0.8333, 0.5, 0.4189], ["Ga", 0.0, 0.8333, 0.4189], ["Ga", 1.0, 0.3333, 0.4189], ["N", 0.0, 0.5, 0.4057], ["N", 0.1667, 0.8333, 0.4057], ["N", 0.0, 0.0, 0.4057], ["N", 0.1667, 0.3333, 0.4057], ["N", 0.3333, 0.6667, 0.4057], ["N", 0.3333, 0.1667, 0.4057], ["N", 0.5, 0.5, 0.4057], ["N", 0.6667, 0.8333, 0.4057], ["N", 0.5, 0.0, 0.4057], ["N", 0.6667, 0.3333, 0.4057], ["N", 0.8333, 0.6667, 0.4057], ["N", 0.8333, 0.1667, 0.4057], ["Ga", 0.0, 0.5, 0.3652], ["Ga", 0.1667, 0.8333, 0.3652], ["Ga", 0.0, 0.0, 0.3652], ["Ga", 0.1667, 0.3333, 0.3652], ["Ga", 0.3333, 0.6667, 0.3652], ["Ga", 0.3333, 0.1667, 0.3652], ["Ga", 0.5, 0.5, 0.3652], ["Ga", 0.6667, 0.8333, 0.3652], ["Ga", 0.5, 0.0, 0.3652], ["Ga", 0.6667, 0.3333, 0.3652], ["Ga", 0.8333, 0.6667, 0.3652], ["Ga", 0.8333, 0.1667, 0.3652], ["N", 0.1667, 0.6667, 0.352], ["N", 0.3333, 1.0, 0.352], ["N", 0.1667, 0.1667, 0.352], ["N", 0.3333, 0.5, 0.352], ["N", 0.5, 0.8333, 0.352], ["N", 0.5, 0.3333, 0.352], ["N", 0.6667, 0.6667, 0.352], ["N", 0.8333, 1.0, 0.352], ["N", 0.6667, 0.1667, 0.352], ["N", 0.8333, 0.5, 0.352], ["N", 0.0, 0.8333, 0.352], ["N", 1.0, 0.3333, 0.352], ["H", 0.3333, 1.0, 0.3309], ["H", 0.1667, 0.1667, 0.3309], ["H", 0.3333, 0.5, 0.3309], ["H", 0.5, 0.8333, 0.3309], ["H", 0.6667, 0.6667, 0.3309], ["H", 0.6667, 0.1667, 0.3309], ["H", 0.8333, 0.5, 0.3309], ["H", 0.0, 0.8333, 0.3309], ["H", 1.0, 0.3333, 0.3309], ["Ga", 0.0069, 0.5044, 0.9958], ["Ga", 0.1668, 0.8367, 0.0001], ["Ga", 0.9997, 0.0017, 0.0006], ["Ga", 0.1679, 0.3301, 0.0055], ["Ga", 0.3375, 0.6619, 0.0005], ["Ga", 0.3379, 0.1736, 0.0008], ["Ga", 0.5049, 0.4972, 0.0004], ["Ga", 0.6719, 0.83, 0.999], ["Ga", 0.4885, 0.9844, 0.9996], ["Ga", 0.6664, 0.3226, 0.9973], ["Ga", 0.8314, 0.6636, 0.0058], ["Ga", 0.8282, 0.1578, 0.9952], ["N", 0.1695, 0.6678, 0.0124], ["N", 0.3321, 0.0023, 0.0137], ["N", 0.1671, 0.1648, 0.015], ["N", 0.336, 0.4943, 0.0143], ["N", 0.5037, 0.8268, 0.0136], ["N", 0.5091, 0.3335, 0.0137], ["N", 0.6676, 0.6651, 0.015], ["N", 0.8332, 0.0007, 0.013], ["N", 0.6634, 0.1562, 0.0116], ["N", 0.8352, 0.4954, 0.0111], ["N", 0.9978, 0.8324, 0.0137], ["N", 0.9973, 0.3308, 0.0102], ["Ga", 0.1669, 0.6668, 0.0528], ["Ga", 0.3339, 0.0007, 0.0535], ["Ga", 0.167, 0.1656, 0.0547], ["Ga", 0.3349, 0.5005, 0.0544], ["Ga", 0.5012, 0.8331, 0.0534], ["Ga", 0.5018, 0.3334, 0.0534], ["Ga", 0.6657, 0.6672, 0.0546], ["Ga", 0.8326, 0.0005, 0.0529], ["Ga", 0.666, 0.1645, 0.0522], ["Ga", 0.8331, 0.4972, 0.0531], ["Ga", 0.001, 0.8345, 0.0542], ["Ga", 0.9972, 0.3323, 0.0527], ["N", 0.0, 0.5, 0.0669], ["N", 0.1667, 0.8333, 0.0669], ["N", 0.0, 0.0, 0.0669], ["N", 0.1667, 0.3333, 0.0669], ["N", 0.3333, 0.6667, 0.0669], ["N", 0.3333, 0.1667, 0.0669], ["N", 0.5, 0.5, 0.0669], ["N", 0.6667, 0.8333, 0.0669], ["N", 0.5, 0.0, 0.0669], ["N", 0.6667, 0.3333, 0.0669], ["N", 0.8333, 0.6667, 0.0669], ["N", 0.8333, 0.1667, 0.0669], ["Ga", 0.0, 0.5, 0.1074], ["Ga", 0.1667, 0.8333, 0.1074], ["Ga", 0.0, 0.0, 0.1074], ["Ga", 0.1667, 0.3333, 0.1074], ["Ga", 0.3333, 0.6667, 0.1074], ["Ga", 0.3333, 0.1667, 0.1074], ["Ga", 0.5, 0.5, 0.1074], ["Ga", 0.6667, 0.8333, 0.1074], ["Ga", 0.5, 0.0, 0.1074], ["Ga", 0.6667, 0.3333, 0.1074], ["Ga", 0.8333, 0.6667, 0.1074], ["Ga", 0.8333, 0.1667, 0.1074], ["N", 0.1667, 0.6667, 0.1206], ["N", 0.3333, 1.0, 0.1206], ["N", 0.1667, 0.1667, 0.1206], ["N", 0.3333, 0.5, 0.1206], ["N", 0.5, 0.8333, 0.1206], ["N", 0.5, 0.3333, 0.1206], ["N", 0.6667, 0.6667, 0.1206], ["N", 0.8333, 1.0, 0.1206], ["N", 0.6667, 0.1667, 0.1206], ["N", 0.8333, 0.5, 0.1206], ["N", 0.0, 0.8333, 0.1206], ["N", 1.0, 0.3333, 0.1206], ["Ga", 0.1667, 0.6667, 0.1611], ["Ga", 0.3333, 1.0, 0.1611], ["Ga", 0.1667, 0.1667, 0.1611], ["Ga", 0.3333, 0.5, 0.1611], ["Ga", 0.5, 0.8333, 0.1611], ["Ga", 0.5, 0.3333, 0.1611], ["Ga", 0.6667, 0.6667, 0.1611], ["Ga", 0.8333, 1.0, 0.1611], ["Ga", 0.6667, 0.1667, 0.1611], ["Ga", 0.8333, 0.5, 0.1611], ["Ga", 0.0, 0.8333, 0.1611], ["Ga", 1.0, 0.3333, 0.1611], ["N", 0.0, 0.5, 0.1743], ["N", 0.1667, 0.8333, 0.1743], ["N", 0.0, 0.0, 0.1743], ["N", 0.1667, 0.3333, 0.1743], ["N", 0.3333, 0.6667, 0.1743], ["N", 0.3333, 0.1667, 0.1743], ["N", 0.5, 0.5, 0.1743], ["N", 0.6667, 0.8333, 0.1743], ["N", 0.5, 0.0, 0.1743], ["N", 0.6667, 0.3333, 0.1743], ["N", 0.8333, 0.6667, 0.1743], ["N", 0.8333, 0.1667, 0.1743], ["Ga", 0.0, 0.5, 0.2147], ["Ga", 0.1667, 0.8333, 0.2147], ["Ga", 0.0, 0.0, 0.2147], ["Ga", 0.1667, 0.3333, 0.2147], ["Ga", 0.3333, 0.6667, 0.2147], ["Ga", 0.3333, 0.1667, 0.2147], ["Ga", 0.5, 0.5, 0.2147], ["Ga", 0.6667, 0.8333, 0.2147], ["Ga", 0.5, 0.0, 0.2147], ["Ga", 0.6667, 0.3333, 0.2147], ["Ga", 0.8333, 0.6667, 0.2147], ["Ga", 0.8333, 0.1667, 0.2147], ["N", 0.1667, 0.6667, 0.228], ["N", 0.3333, 1.0, 0.228], ["N", 0.1667, 0.1667, 0.228], ["N", 0.3333, 0.5, 0.228], ["N", 0.5, 0.8333, 0.228], ["N", 0.5, 0.3333, 0.228], ["N", 0.6667, 0.6667, 0.228], ["N", 0.8333, 1.0, 0.228], ["N", 0.6667, 0.1667, 0.228], ["N", 0.8333, 0.5, 0.228], ["N", 0.0, 0.8333, 0.228], ["N", 1.0, 0.3333, 0.228], ["H", 0.3333, 1.0, 0.2491], ["H", 0.1667, 0.1667, 0.2491], ["H", 0.3333, 0.5, 0.2491], ["H", 0.5, 0.8333, 0.2491], ["H", 0.6667, 0.6667, 0.2491], ["H", 0.6667, 0.1667, 0.2491], ["H", 0.8333, 0.5, 0.2491], ["H", 0.0, 0.8333, 0.2491], ["H", 1.0, 0.3333, 0.2491], ["O", 0.5046, 0.6017, 0.7778], ["O", 0.413, 0.1172, 0.9197], ["Y", 0.787, 0.2994, 0.6971], ["Tb", 0.9625, 0.9923, 0.7744], ["Y", 0.8393, 0.5295, 0.6439], ["Y", 0.5605, 0.8168, 0.767], ["O", 0.5197, 0.5922, 0.6829], ["O", 0.7661, 0.9009, 0.6712], ["Tb", 0.5236, 0.36, 0.9362], ["Tb", 0.9934, 0.6865, 0.8172], ["Y", 0.0802, 0.4221, 0.6368], ["O", 0.381, 0.2305, 0.6744], ["O", 0.3308, 0.6264, 0.964], ["O", 0.7438, 0.0044, 0.8578], ["O", 0.1792, 0.324, 0.6148], ["O", 0.4995, 0.1994, 0.7216], ["O", 0.6327, 0.8995, 0.9154], ["O", 0.0373, 0.0202, 0.6198], ["O", 0.3521, 0.6915, 0.9074], ["Y", 0.0179, 0.4724, 0.7595], ["Tb", 0.5308, 0.8145, 0.875], ["O", 0.5514, 0.3779, 0.8656], ["O", 0.3607, 0.3601, 0.8189], ["Tb", 0.6859, 0.7673, 0.7075], ["Tb", 0.4635, 0.9433, 0.7095], ["Tb", 0.5222, 0.1964, 0.6455], ["O", 0.9913, 0.5307, 0.6152], ["O", 0.5409, 0.5196, 0.9641], ["O", 0.8658, 0.7967, 0.7989], ["O", 0.8086, 0.1369, 0.9564], ["O", 0.4029, 0.9299, 0.8659], ["O", 0.1828, 0.1219, 0.7639], ["Tb", 0.4109, 0.96, 0.821], ["Y", 0.5929, 0.0649, 0.9361], ["Tb", 0.858, 0.3953, 0.9263], ["O", 0.6144, 0.8093, 0.6198], ["O", 0.0026, 0.0732, 0.8157], ["O", 0.7077, 0.5942, 0.7235], ["Y", 0.7018, 0.0141, 0.6423], ["Tb", 0.1387, 0.9102, 0.8757], ["O", 0.4367, 0.9252, 0.9637], ["O", 0.3399, 0.5666, 0.857], ["O", 0.1499, 0.8481, 0.963], ["O", 0.528, 0.0248, 0.6202], ["O", 0.2446, 0.4443, 0.6662], ["Y", 0.2542, 0.112, 0.7122], ["Y", 0.748, 0.5811, 0.8741], ["O", 0.3443, 0.744, 0.6782], ["O", 0.1935, 0.4464, 0.7765], ["Y", 0.9344, 0.8764, 0.6531], ["O", 0.9392, 0.7773, 0.8572], ["O", 0.6554, 0.71, 0.8638], ["O", 0.1324, 0.5649, 0.7231], ["Y", 0.5884, 0.2072, 0.7599], ["Y", 0.3185, 0.5767, 0.8127], ["O", 0.767, 0.8639, 0.7507], ["Tb", 0.3626, 0.3869, 0.8691], ["O", 0.8362, 0.6984, 0.6194], ["O", 0.0203, 0.5235, 0.958], ["O", 0.4921, 0.7567, 0.7243], ["Y", 0.5385, 0.4138, 0.7006], ["Y", 0.4976, 0.6593, 0.9364], ["Y", 0.4318, 0.6597, 0.6481], ["O", 0.4617, 0.8028, 0.8082], ["Tb", 0.8328, 0.8819, 0.8396], ["O", 0.9769, 0.3976, 0.8868], ["O", 0.9374, 0.6014, 0.7748], ["O", 0.4416, 0.4677, 0.9102], ["Y", 0.4854, 0.1534, 0.8775], ["Y", 0.8501, 0.9739, 0.934], ["O", 0.7945, 0.51, 0.834], ["O", 0.1872, 0.9092, 0.8256], ["O", 0.6793, 0.3804, 0.6741], ["O", 0.8139, 0.3078, 0.7425], ["Tb", 0.3133, 0.5409, 0.7077], ["O", 0.7435, 0.4943, 0.9148], ["O", 0.3349, 0.218, 0.9648], ["O", 0.0343, 0.9829, 0.9074], ["O", 0.5899, 0.4009, 0.7753], ["O", 0.666, 0.3606, 0.6176], ["O", 0.6316, 0.0947, 0.6779], ["O", 0.43, 0.1435, 0.7981], ["Tb", 0.5808, 0.351, 0.8207], ["O", 0.8641, 0.196, 0.621], ["O", 0.2538, 0.9125, 0.7094], ["O", 0.6909, 0.2019, 0.8989], ["O", 0.9586, 0.7135, 0.6716], ["Tb", 0.1289, 0.7018, 0.6909], ["O", 0.3507, 0.1746, 0.6183], ["Y", 0.2118, 0.2053, 0.6466], ["Tb", 0.1682, 0.5946, 0.8749], ["Tb", 0.2212, 0.7184, 0.9408], ["O", 0.017, 0.0317, 0.9639], ["O", 0.1269, 0.7382, 0.9005], ["Tb", 0.738, 0.6204, 0.7674], ["O", 0.5345, 0.9922, 0.7537], ["O", 0.699, 0.8158, 0.9622], ["O", 0.2812, 0.617, 0.6166], ["O", 0.9602, 0.4468, 0.6718], ["O", 0.2823, 0.1449, 0.862], ["O", 0.0936, 0.0527, 0.68], ["O", 0.6673, 0.2941, 0.9593], ["Tb", 0.1928, 0.0342, 0.9405], ["Tb", 0.3555, 0.3755, 0.7695], ["O", 0.3426, 0.3658, 0.7241], ["Y", 0.804, 0.2181, 0.8615], ["Y", 0.2266, 0.1225, 0.816], ["O", 0.6168, 0.1809, 0.8385], ["O", 0.143, 0.6116, 0.8289]]}, "definitions": "The barrier for holes is the channel's valence edge less the insulator's, and that for electrons is the insulator's conduction edge less the channel's. By our own rule, the glass's valence edge passes over one filled level for every 20 anions, which in oxides usually puts it 0.2 to 0.7 eV under the highest, and with nitrogen can put it further. Its conduction edge passes over up to as many empty levels that are spread over fewer than ten atoms.", "run_times": ["r²SCAN and HSE06 on the channel's crystal in our DFT code (4 atoms): 11 s on 16 vCPUs (Intel Xeon).", "melt, quench and vibrations of the glass with PET-MAD, 6 runs (95 atoms): 1,433 to 2,100 s each on 4 vCPUs (AMD EPYC).", "r²SCAN relaxation of the glass in our DFT code, 6 runs (95 atoms): 122 to 414 s each on 16 vCPUs (AMD EPYC, Intel Xeon).", "levels of the glass in our DFT code, once with HSE06 and twice with dielectric-dependent PBE0, 6 runs (95 atoms): 198 to 350 s each on 16 vCPUs (AMD EPYC, Intel Xeon).", "melt and quench of the insulator on the channel with PET-MAD, 10 runs (277 atoms): 621 to 1,674 s each on 16 vCPUs (AMD EPYC, Intel Xeon).", "r²SCAN relaxation of the stack in our DFT code, 10 runs (367 atoms): 305 to 1,172 s each on 16 vCPUs (AMD EPYC, Intel Xeon)."]}